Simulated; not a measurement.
{"formula": "Ba6Pd2O", "space_group": "C2/c", "property": "Bader charges", "method": {"name": "r²SCAN, with Bader's analysis of the density", "program": "our DFT code", "known_error": "In our tests on over 100 crystals, our DFT code's and VASP's mean charges of an element differed by 0.01 e in the median, and by about 0.3 e at most, in perchlorates, where our DFT code's match a calculation with all the electrons."}, "notes": ["Sites are numbered by element in the order of the structure's list, and are given only where an element's atoms differ by 0.05 e or more.", "A Bader charge is not an oxidation state: in a salt it's usually smaller, and in an alloy it also counts how the atoms share the space.", "Our own script averages the atoms' charges, and gives any maximum of the density on a bond between two like atoms of a non-metal or metalloid to those atoms.", "The remaining notes are on the crystal's structure and ground state.", "r²SCAN can give a metal moments that are too large, or that the real one lacks, and can choose the wrong order."], "caution": "Some of these results are doubtful; see the notes after them.", "values": {"mean_charges_e": null}, "structure": {"cell": {"a": 14.182, "b": 19.352, "c": 6.574, "beta": 116.15}, "sites": [["Ba", "8f", 0.1099, 0.2474, 0.0833], ["Ba", "8f", 0.1187, 0.096, 0.6543], ["Ba", "8f", 0.1206, 0.4243, 0.5985], ["Pd", "8f", 0.1296, 0.4104, 0.1011], ["O", "4e", 0, 0.8269, 0.25]], "relaxed_in": "r²SCAN", "starting_structure": "a calculated one from the Alexandria database"}, "ground_state": {"method": "r²SCAN", "program": "our DFT code", "energy_above_hull_meV_per_atom": 49, "magnetic_order": "ferromagnetic", "kind_of_order_is_decided_in_this_method": false}, "notes_on_the_results": {"notes": ["A run for this analysis departs from the ground state's: a moment differs by 1.05 μB. So one of the two isn't converged, or they are in different states. For that reason its figures, which follow, don't count as the crystal's values.", "Bader charges, in e, as each element's mean: Ba +0.80, Pd −1.63 and O −1.50.", "Where an element's atoms differ, their charges by site are: Ba1 +0.68, Ba2 +0.73 and Ba3 +0.98.", "The atoms' regions have mean volumes, in Å³, of: Ba 48.8, Pd 46.2 and O 19.9.", "The remaining notes are on the crystal's structure and ground state.", "The magnetic order is undecided, since a rougher run with opposed spins, which are slight within the atomic spheres, ended near or below parallel spins and wasn't followed up."]}, "run_times": {"this_property": ["Our DFT code, r²SCAN single point with Bader charges (18 atoms, 128 k-points, spin-polarised): 7.6 min on 16 vCPUs (AMD EPYC)."]}}